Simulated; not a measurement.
{"material": "amorphous SiO₂/largely crystalline HfO₂ with an oxide layer of 50% Hg and 50% Mo", "family": "dipole layers between amorphous silica and largely crystalline hafnia", "design": {"dopant": "Mo", "codopant": "Hg", "share": 50}, "added_cations_1e14_per_cm2": {"Hg": 3.63, "Mo": 3.63}, "method": "Learned potentials made this structure. NEP89 quenched the two films, and PET-MAD relaxed them, and then, with every mass set to 25 u, melted the middle of the stack at 5000 K, held it at 3200 K for 4.5 ps, cooled it to 1400 K in 9 ps and then to 100 K, and relaxed it. r²SCAN at 500 eV (PAW, Γ point, dipole correction) then relaxed it for up to 12 steps, towards 0.12 eV/Å. Atoms tagged 0 stayed where the potentials put them, and those tagged 2 moved as one body. The undoped stacks' and crystalline oxides' values were calculated beforehand in the DFT code, with the same PAW files. A threshold shift is the vacuum step of a blank, which is the same stack with a layer of HfO₂, less this stack's.", "check_against_measurements": "This method missed its check: for six elements, differences between mean shifts were 0.32 V off, where 0.25 was allowed and predicting no change gives 0.44. That supports a large change's direction, and not its size. The other quantities are unchecked. No measured shift was compared for Hg. No measured shift was compared for Mo.", "limits": "There is no silicon channel, gate metal or fixed charge, and the layer was put at the interface by hand. The potentials have no explicit long-range electrostatics. PET-MAD's energies favour large dipoles more than r²SCAN's do, so it probably exaggerates differences between layers. The slab's free faces can set its gap. The melt's height is fixed by an assumed volume for each oxide, which the added thickness mostly repeats.", "note": "This is one small glass. Its step scatters from glass to glass by 0.6 to 1.2 V, depending on the layer, so only the mean of many is a prediction. A state's shares are as the DFT code divides it among the atoms, and another division would give other shares.", "zero_of_the_shifts": "The blank only adds HfO₂ to HfO₂, which should shift nothing, yet its vacuum step lies 0.26 ± 0.05 V from that of the stack with no layer, for an unknown cause. So the zero of these shifts is unsure by about that much, and those from the blank were mostly more negative than the measured ones.", "threshold_shift_of_all_cells_V": {"mean": -0.669, "standard_error": 0.073, "cells": 98, "mean_from_the_stack_with_no_layer": -0.416}, "r2SCAN": {"vacuum_step_hafnia_less_silica_eV": -0.546, "slab_gap_eV": 1.834, "highest_filled_state_shares": {"O": 0.83, "Si": 0.0, "Hf": 0.05, "Mo": 0.0, "Hg": 0.12}, "lowest_empty_state_shares": {"O": 0.45, "Si": 0.0, "Hf": 0.02, "Mo": 0.15, "Hg": 0.37}, "threshold_shift_V": -1.098, "largest_force_left_eV_per_angstrom": 0.11, "dopants": {"Hg": {"effective_coordination_number": 2.49, "oxygen_bond_angstrom": 2.091, "share_of_its_oxygens_on_Si": 0.0, "share_of_its_oxygens_on_Hf": 0.7}, "Mo": {"effective_coordination_number": 4.1, "oxygen_bond_angstrom": 1.792, "share_of_its_oxygens_on_Si": 0.12, "share_of_its_oxygens_on_Hf": 0.59}}, "Si_O_Si_bridges": 46, "oxygens_on_one_Si": 4, "O_O_bonds": 0}, "structure_from_the_learned_potentials": {"cell_angstrom": [10.5, 10.5, 30.0], "elements": "O Si Si O O Si Si O O Si O O Si O O O O O Si O O O O O O O O O Si O O Si O O O Si Si O O O Si O O O Si O O Si O O Si Si Si O Si O O O O Si O O Si Si Si O Si Si O O O O O O Hf O Hf Hf O O O O Hf Hf O Hf O O O O O O Hf Hf O O Hf Hf O O Hf O O Hf Hf O O O O Hf Hf O O Hf O O Hf O O O O O Hf O O Hf O Hf O Hf O O O O Hf O O O Hf O O O O Hf Mo Mo O Hg O O Hg O O O O O O O Mo O Hg Hg O O O Mo O O", "tags": "011101000001011010001111010101010000000011110111101000111001010111011001112211222121221112221211221122122221111211211122121212111222221211221121111111111111111111111111", "positions_angstrom": [[0.079, 10.281, 7.689], [8.052, 3.25, 11.673], [7.038, 5.7, 10.582], [0.72, 3.627, 9.822], [1.404, 2.57, 7.485], [6.598, 3.173, 9.112], [5.028, 10.358, 7.053], [2.867, 2.865, 5.375], [10.083, 4.404, 7.708], [9.795, 4.608, 6.097], [2.537, 8.238, 8.457], [7.7, 2.658, 10.194], [1.362, 2.436, 5.863], [8.866, 8.261, 11.566], [4.407, 0.31, 10.969], [9.0, 10.304, 5.53], [7.466, 7.028, 9.788], [5.268, 10.115, 8.632], [1.043, 3.939, 8.285], [8.203, 4.44, 5.746], [8.671, 9.145, 9.07], [5.958, 6.228, 11.701], [1.173, 1.879, 11.82], [0.622, 8.792, 10.284], [4.459, 1.349, 6.749], [10.318, 10.261, 12.334], [0.972, 0.906, 5.473], [4.567, 8.224, 10.438], [0.024, 10.211, 6.051], [2.205, 4.388, 11.711], [4.045, 9.175, 6.52], [4.318, 1.905, 10.659], [6.815, 3.069, 7.529], [0.403, 8.743, 5.53], [2.076, 5.134, 7.89], [9.358, 0.05, 8.741], [3.682, 5.298, 8.112], [0.218, 3.483, 5.336], [10.279, 6.094, 5.647], [7.656, 1.917, 5.41], [4.766, 7.323, 11.758], [0.527, 7.726, 12.837], [8.197, 4.872, 11.378], [2.913, 2.365, 10.02], [0.621, 7.326, 6.27], [3.772, 5.393, 9.746], [8.876, 0.684, 16.555], [5.224, 9.686, 10.163], [6.723, 9.492, 10.764], [2.228, 7.192, 6.059], [10.403, 8.734, 11.772], [4.264, 2.882, 6.221], [7.805, 0.562, 6.275], [8.265, 0.832, 7.82], [10.236, 1.176, 11.578], [5.344, 2.256, 9.489], [6.372, 4.742, 9.472], [6.435, 10.212, 6.271], [4.238, 3.925, 7.478], [2.63, 5.715, 10.877], [4.31, 6.599, 7.358], [1.407, 6.441, 10.129], [3.308, 7.849, 7.068], [1.759, 3.044, 10.908], [1.152, 7.739, 9.155], [9.852, 0.883, 10.024], [7.058, 3.302, 5.958], [7.917, 8.484, 10.304], [3.35, 6.601, 12.037], [5.545, 3.432, 5.341], [0.199, 7.421, 7.855], [9.256, 2.313, 12.177], [1.206, 7.63, 19.55], [5.626, 0.676, 13.691], [4.181, 3.784, 23.138], [0.299, 3.786, 24.612], [5.591, 8.202, 17.524], [5.563, 9.168, 20.564], [5.596, 5.538, 22.655], [3.067, 5.533, 22.85], [2.741, 0.282, 24.66], [6.41, 7.879, 19.307], [6.845, 2.033, 24.238], [0.12, 5.691, 20.259], [8.318, 5.534, 22.85], [6.846, 9.032, 24.238], [7.235, 3.453, 20.525], [6.831, 0.16, 20.435], [8.917, 6.523, 13.981], [7.99, 7.282, 24.662], [5.55, 3.786, 24.61], [5.594, 2.036, 22.653], [3.5, 3.907, 19.382], [1.596, 9.031, 24.24], [10.201, 5.076, 18.439], [9.965, 3.753, 20.822], [1.595, 5.532, 24.241], [4.182, 7.284, 23.139], [2.129, 5.297, 20.011], [9.242, 9.512, 18.809], [1.595, 2.033, 24.238], [0.3, 0.286, 24.611], [2.115, 2.377, 19.686], [9.433, 3.784, 23.138], [9.432, 7.285, 23.138], [0.299, 7.288, 24.614], [0.345, 2.037, 22.655], [9.734, 1.864, 18.886], [4.592, 2.09, 18.87], [5.334, 2.735, 13.798], [3.165, 7.049, 19.43], [3.068, 9.032, 22.85], [4.145, 9.231, 18.994], [8.451, 6.109, 17.6], [7.991, 0.282, 24.661], [9.65, 0.309, 21.112], [10.436, 9.062, 20.384], [9.624, 7.318, 21.046], [2.74, 7.28, 24.663], [3.067, 2.035, 22.849], [4.216, 7.5, 21.046], [8.317, 9.034, 22.85], [3.18, 0.572, 19.277], [2.741, 3.783, 24.664], [3.594, 7.38, 17.361], [9.431, 0.284, 23.137], [1.436, 10.442, 20.001], [5.954, 1.981, 20.461], [8.216, 5.68, 19.55], [4.181, 0.284, 23.137], [5.549, 0.288, 24.611], [0.346, 5.538, 22.656], [8.318, 2.035, 22.848], [5.549, 7.287, 24.614], [8.558, 3.536, 19.008], [0.346, 9.037, 22.654], [4.284, 0.38, 20.989], [4.518, 5.6, 18.998], [6.846, 5.532, 24.24], [5.596, 9.037, 22.655], [9.862, 6.923, 16.348], [7.427, 9.137, 14.447], [7.991, 3.782, 24.663], [0.356, 1.834, 20.501], [8.183, 0.36, 18.044], [10.491, 7.124, 14.661], [5.526, 2.22, 15.968], [7.029, 5.775, 14.42], [7.971, 4.321, 17.205], [3.292, 2.456, 14.741], [2.135, 8.376, 16.406], [5.159, 4.748, 14.397], [4.475, 3.574, 21.039], [1.293, 5.876, 14.725], [7.021, 3.187, 12.916], [6.736, 9.881, 17.535], [5.048, 8.26, 13.051], [3.276, 3.722, 17.199], [3.814, 2.228, 16.42], [4.469, 2.684, 12.05], [3.249, 5.409, 14.583], [6.351, 5.702, 20.601], [7.258, 1.9, 18.542], [0.624, 8.814, 15.152], [4.9, 9.219, 15.704], [5.803, 9.497, 14.216], [3.063, 0.748, 17.141], [6.818, 6.941, 16.653]]}, "structure_after_r2SCAN": {"cell_angstrom": [10.5, 10.5, 30.0], "elements": "O Si Si O O Si Si O O Si O O Si O O O O O Si O O O O O O O O O Si O O Si O O O Si Si O O O Si O O O Si O O Si O O Si Si Si O Si O O O O Si O O Si Si Si O Si Si O O O O O O Hf O Hf Hf O O O O Hf Hf O Hf O O O O O O Hf Hf O O Hf Hf O O Hf O O Hf Hf O O O O Hf Hf O O Hf O O Hf O O O O O Hf O O Hf O Hf O Hf O O O O Hf O O O Hf O O O O Hf Mo Mo O Hg O O Hg O O O O O O O Mo O Hg Hg O O O Mo O O", "tags": "011101000001011010001111010101010000000011110111101000111001010111011001112211222121221112221211221122122221111211211122121212111222221211221121111111111111111111111111", "positions_angstrom": [[0.079, 10.281, 7.689], [8.256, 3.36, 11.575], [7.061, 5.74, 10.578], [0.784, 3.588, 9.82], [1.404, 2.57, 7.485], [6.698, 3.194, 9.123], [5.028, 10.358, 7.053], [2.867, 2.865, 5.375], [10.083, 4.404, 7.708], [9.795, 4.608, 6.097], [2.537, 8.238, 8.457], [7.933, 2.773, 10.086], [1.362, 2.436, 5.863], [8.873, 8.254, 11.552], [4.419, 0.316, 10.988], [9.0, 10.304, 5.53], [7.428, 7.069, 9.754], [5.268, 10.115, 8.632], [1.043, 3.939, 8.285], [8.203, 4.44, 5.746], [8.672, 9.15, 9.064], [5.991, 6.252, 11.708], [1.337, 1.773, 11.714], [0.622, 8.784, 10.288], [4.459, 1.349, 6.749], [10.305, 10.284, 12.322], [0.972, 0.906, 5.473], [4.588, 8.235, 10.454], [0.024, 10.211, 6.051], [2.244, 4.381, 11.706], [4.045, 9.175, 6.52], [4.436, 1.924, 10.73], [6.815, 3.069, 7.529], [0.403, 8.743, 5.53], [2.076, 5.134, 7.89], [9.358, 0.05, 8.741], [3.682, 5.298, 8.112], [0.218, 3.483, 5.336], [10.279, 6.094, 5.647], [7.656, 1.917, 5.41], [4.797, 7.343, 11.786], [0.558, 7.752, 12.834], [8.313, 4.99, 11.305], [3.092, 2.466, 10.018], [0.621, 7.326, 6.27], [3.786, 5.41, 9.739], [9.545, 0.858, 16.575], [5.229, 9.698, 10.17], [6.736, 9.52, 10.773], [2.228, 7.192, 6.059], [10.403, 8.747, 11.78], [4.264, 2.882, 6.221], [7.805, 0.562, 6.275], [8.265, 0.832, 7.82], [10.339, 1.188, 11.536], [5.544, 2.202, 9.609], [6.388, 4.743, 9.501], [6.435, 10.212, 6.271], [4.238, 3.925, 7.478], [2.663, 5.722, 10.891], [4.31, 6.599, 7.358], [1.429, 6.442, 10.142], [3.308, 7.849, 7.068], [1.866, 3.032, 10.885], [1.157, 7.732, 9.163], [9.889, 0.873, 10.006], [7.058, 3.302, 5.958], [7.916, 8.498, 10.299], [3.387, 6.605, 12.05], [5.545, 3.432, 5.341], [0.199, 7.421, 7.855], [9.483, 2.449, 12.081], [1.821, 7.768, 19.619], [6.065, 0.692, 13.567], [4.794, 3.926, 23.188], [0.912, 3.929, 24.663], [6.155, 8.454, 17.536], [6.21, 9.29, 20.6], [6.209, 5.681, 22.706], [3.68, 5.676, 22.9], [3.354, 0.425, 24.711], [7.069, 8.043, 19.258], [7.457, 2.175, 24.289], [0.748, 5.862, 20.319], [8.931, 5.677, 22.901], [7.458, 9.175, 24.289], [7.877, 3.544, 20.588], [7.443, 0.302, 20.427], [9.292, 6.308, 14.165], [8.603, 7.425, 24.713], [6.163, 3.929, 24.661], [6.206, 2.179, 22.703], [4.111, 4.042, 19.419], [2.209, 9.174, 24.29], [10.719, 5.32, 18.504], [10.59, 3.908, 20.853], [2.208, 5.675, 24.291], [4.795, 7.426, 23.19], [2.739, 5.427, 20.048], [9.846, 9.68, 18.828], [2.208, 2.175, 24.289], [0.912, 0.429, 24.662], [2.725, 2.505, 19.755], [10.045, 3.926, 23.189], [10.044, 7.428, 23.189], [0.912, 7.431, 24.665], [0.958, 2.18, 22.705], [10.331, 2.03, 18.925], [5.19, 2.212, 18.89], [5.633, 2.724, 13.805], [3.783, 7.167, 19.468], [3.681, 9.175, 22.901], [4.805, 9.382, 19.034], [8.908, 6.373, 17.748], [8.604, 0.425, 24.711], [10.246, 0.456, 21.154], [11.032, 9.216, 20.428], [10.219, 7.476, 21.085], [3.353, 7.423, 24.713], [3.68, 2.178, 22.9], [4.85, 7.636, 21.077], [8.93, 9.177, 22.901], [3.774, 0.702, 19.369], [3.354, 3.925, 24.714], [4.165, 7.567, 17.4], [10.044, 0.427, 23.188], [2.038, 10.582, 20.078], [6.566, 2.116, 20.502], [8.751, 5.814, 19.666], [4.793, 0.427, 23.188], [6.162, 0.43, 24.662], [0.959, 5.681, 22.706], [8.93, 2.177, 22.899], [6.162, 7.429, 24.664], [9.152, 3.713, 19.041], [0.958, 9.179, 22.705], [4.916, 0.499, 21.041], [5.1, 5.726, 18.998], [7.459, 5.675, 24.29], [6.209, 9.179, 22.706], [10.321, 7.075, 16.401], [7.704, 8.948, 14.143], [8.604, 3.925, 24.713], [0.945, 1.986, 20.553], [8.816, 0.546, 18.049], [10.849, 7.068, 14.678], [6.006, 2.256, 15.918], [7.326, 5.766, 14.721], [8.454, 4.59, 17.298], [3.696, 2.458, 14.863], [2.64, 8.336, 16.373], [5.47, 4.742, 14.442], [5.099, 3.713, 21.07], [1.583, 5.755, 14.659], [7.209, 3.239, 12.79], [7.364, 10.075, 17.5], [5.083, 8.299, 13.07], [3.81, 3.817, 17.25], [4.327, 2.291, 16.518], [4.58, 2.658, 12.143], [3.552, 5.342, 14.642], [7.002, 5.854, 20.757], [7.866, 2.072, 18.524], [1.209, 8.714, 15.035], [5.422, 9.381, 15.678], [6.116, 9.494, 14.07], [3.598, 0.814, 17.248], [7.32, 7.13, 16.638]]}, "run_times": ["melt and quench of 2 cells with the learned potential PET-MAD, 64 runs (168 atoms): 3,523 to 6,731 s each on 4 vCPUs (AMD EPYC, Intel Xeon).", "r²SCAN relaxation, 121 runs (168 atoms): 166 to 1,417 s each on 16 vCPUs (AMD EPYC, Intel Xeon).", "HSE06 single point, 3 runs (168 atoms): 482 to 1,076 s each on 16 vCPUs (AMD EPYC, Intel Xeon)."]}